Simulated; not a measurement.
{"formula": "V2CrSi", "space_group": "Ama2", "property": "orbital make-up of the electronic states", "method": {"name": "r²SCAN, with Löwdin's projections of the states", "program": "our DFT code", "known_error": "In our tests on 61 crystals, our DFT code and VASP agreed within 0.05 eV on a centre and 1 point on a share nine times in ten, but another choice of orbitals often changes a share by 10 to 60% of itself, and typically moves a centre by 0.1 eV, or by 0.3 for an early metal's d and 0.7 for a metal's p."}, "notes": ["Our DFT code projects the states on free atoms' orbitals, made orthogonal by Löwdin's method, and our own script averages over energy, so counts and shares are approximate.", "A shell's centre is the mean energy of the middle 80% of its filled states, over all its element's atoms, and its marks are the means around their 10% and 90% points. Its count includes its share of the bonds, so a formally empty shell has one too.", "Energies are from the Fermi level, and states are counted down to −17 eV. A shell may have gaps between its marks, so its centre is a mean and needn't be a level. Weight in a distant band can pull a mark far out, and the centre too.", "Densities of states are of both spins, and are converged to about 5%, except beside narrow peaks and in dips. Those at the Fermi level are averaged over about 0.1 eV, so beside a steep edge they take in its tail.", "The rest of the states lies in shells that aren't named, such as most elements' outer s, or in no orbital, as between the atoms. Most metals' empty p shells aren't projected on, so their neighbours' counts and shares take in part of that weight."], "structure": {"cell": {"a": 4.593, "b": 6.521, "c": 6.517}, "sites": [["V", "4a", 0, 0, 0], ["V", "4b", 0.25, 0.1254, 0.3762], ["Cr", "4b", 0.25, 0.3745, 0.1264], ["Si", "4b", 0.25, 0.2499, 0.7505]], "relaxed_in": "r²SCAN", "starting_structure": "a calculated one from the Open Quantum Materials Database"}, "values": {"filled_shells": {"V 3d": {"electrons_per_atom": 4.0, "centre_eV": -1.66, "lower_mark_eV": -4.1, "upper_mark_eV": -0.3}, "Cr 3d": {"electrons_per_atom": 5.3, "centre_eV": -1.67, "lower_mark_eV": -4.0, "upper_mark_eV": -0.3}, "Si 3p": {"electrons_per_atom": 3.1, "centre_eV": -3.65, "lower_mark_eV": -5.3, "upper_mark_eV": -1.4}}, "states_at_the_fermi_level_per_eV_per_atom": 0.46, "mean_states_per_eV_per_atom_in_ranges_from_the_fermi_level": {"−1.5 to 0 eV": 1.17, "−0.3 to 0 eV": 1.31, "0 to 0.3 eV": 0.31, "0 to 1.5 eV": 0.55}, "shares_at_the_fermi_level_percent": {"V 3d": 63, "Cr 3d": 28, "Si 3p": 3, "the rest": 6}, "states_at_the_fermi_level_per_eV_per_atom_of_its_element": {"V 3d": 0.57, "Cr 3d": 0.51, "Si 3p": 0.053}}, "ground_state": {"method": "r²SCAN", "program": "our DFT code", "energy_above_hull_meV_per_atom": 0, "magnetic_order": "none"}, "notes_on_the_results": {"notes": ["Within 1.5 eV of the Fermi level the density of states, per eV and atom and averaged over about 0.1 eV, is highest (1.75) at −0.30 eV. It stays above half of that from −0.93 to −0.08 eV. Within 1.5 eV of the Fermi level it is lowest (0.30) at +0.15 eV."]}, "run_times": {"this_property": ["Our DFT code, r²SCAN single point with density of states (8 atoms, 8×8×8 k-mesh, 14×14×14 k-mesh for the density of states): 30 s on 16 vCPUs (AMD EPYC)."]}}